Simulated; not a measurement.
{"formula": "K4MgW3O12", "space_group": "P-1", "property": "relaxed structure and formation energy", "method": {"name": "r²SCAN", "program": "dft", "known_error": "On oxides and halides in our tests, it missed measured formation enthalpies by 0.07 eV per atom and volumes by 1% on average. Its competing phases and elements may have used any of our builds. Put on one zero, their energies agreed within 0.13 meV per atom in nine of ten, but about one magnetic run in fifty ended in another state."}, "notes": ["A learned potential took the relaxation's first steps, and DFT finished it. No distortion of lower symmetry was looked for, except any that an order of spins or orbitals brings, so the crystal may be unstable against one.", "The values with spin–orbit coupling rest on a further run, with no atom moved. All the others leave it out.", "The hull is built from a list of measured and predicted phases of these elements, in the same method. Most of those were relaxed by a learned potential and then loosely by DFT, which in a few left the potential's cell as it was.", "In our tests the cohesive energies of 22 transition metals missed by 0.4 eV per atom on average, and a compound carries its elements' errors in proportion.", "A label such as K1 counts that element's sites, in the structure's order.", "The formation energy is relative to bcc K, hcp Mg, bcc W and O₂ molecules.", "Our list of phases has no other structure of this formula, so none was compared.", "In a wide-gap oxide of Ti, V, Nb, Ta, Mo or W, the gap in r²SCAN is typically 0 to 15% below the measured edge of absorption, by our tests."], "structure": {"cell": {"a": 7.791, "b": 9.92, "c": 9.964, "alpha": 93.2, "beta": 106.26, "gamma": 105.86}, "sites": [["K", "1a", 0, 0, 0], ["K", "1d", 0.5, 0, 0], ["K", "2i", 0.1422, 0.5635, 0.8843], ["K", "2i", 0.2451, 0.5269, 0.4717], ["K", "2i", 0.2817, 0.2401, 0.7774], ["Mg", "2i", 0.3395, 0.1222, 0.4512], ["W", "2i", 0.1162, 0.8516, 0.6088], ["W", "2i", 0.2616, 0.8151, 0.2554], ["W", "2i", 0.3809, 0.3585, 0.1906], ["O", "2i", 0.0543, 0.6973, 0.272], ["O", "2i", 0.1123, 0.1472, 0.4956], ["O", "2i", 0.1045, 0.6739, 0.6296], ["O", "2i", 0.1764, 0.9494, 0.7778], ["O", "2i", 0.2041, 0.4422, 0.1411], ["O", "2i", 0.2571, 0.9954, 0.268], ["O", "2i", 0.2672, 0.7825, 0.0814], ["O", "2i", 0.2965, 0.9237, 0.5294], ["O", "2i", 0.3404, 0.2171, 0.0563], ["O", "2i", 0.387, 0.3017, 0.3603], ["O", "2i", 0.4001, 0.5137, 0.7854], ["O", "2i", 0.4659, 0.7807, 0.3676]], "relaxed_in": "r²SCAN", "before_relaxation": {"source": "a measured one from the Crystallography Open Database", "space_group": "P-1", "cell": {"a": 7.726, "b": 9.912, "c": 10.04, "alpha": 93.25, "beta": 106.62, "gamma": 105.78}, "sites": [["K", "1a", 0, 0, 0], ["K", "1d", 0.5, 0, 0], ["K", "2i", 0.1487, 0.5675, 0.8871], ["K", "2i", 0.2449, 0.5208, 0.4736], ["K", "2i", 0.2796, 0.2385, 0.7761], ["Mg", "2i", 0.3431, 0.1219, 0.4479], ["W", "2i", 0.1189, 0.8503, 0.6113], ["W", "2i", 0.2625, 0.8114, 0.2558], ["W", "2i", 0.3782, 0.3563, 0.186], ["O", "2i", 0.0538, 0.692, 0.268], ["O", "2i", 0.1114, 0.1502, 0.4916], ["O", "2i", 0.111, 0.6752, 0.6324], ["O", "2i", 0.1784, 0.9475, 0.7783], ["O", "2i", 0.1964, 0.4346, 0.1355], ["O", "2i", 0.2566, 0.991, 0.2683], ["O", "2i", 0.276, 0.7811, 0.0869], ["O", "2i", 0.3017, 0.925, 0.5337], ["O", "2i", 0.3443, 0.2162, 0.0563], ["O", "2i", 0.3871, 0.3, 0.3531], ["O", "2i", 0.4079, 0.512, 0.7904], ["O", "2i", 0.4645, 0.7788, 0.3715]]}}, "values": {"formation_energy_eV_per_atom": -2.453, "energy_above_hull_meV_per_atom": 4, "cohesive_energy_eV_per_atom": 5.61, "band_gap_eV": 5.39, "gap_is_direct": false, "least_direct_gap_eV": 5.41, "density_g_per_cm3": 4.36, "volume_Å3_per_atom": 17.6, "magnetic_order": "none", "formation_energy_with_spin_orbit_eV_per_atom": -2.446, "band_gap_with_spin_orbit_eV": 5.38, "least_direct_gap_with_spin_orbit_eV": 5.39, "dimensions_of_bonding": 3, "is_polar": false, "nearest_neighbours_Å": {"W–O": 1.76, "Mg–O": 1.99, "K–O": 2.61}, "neighbours": {"K1": "8 O (6 at 2.81 to 3.00 and 2 at 3.37 Å)", "K2": "6 O (2 at 2.74, 2 at 2.75 and 2 at 2.87 Å) [KO₆ octahedron, angles 75 to 105°]", "K3": "6 O at 2.61 to 2.86 Å [KO₆ octahedron, angles 74 to 114°]", "K4": "8 O at 2.72 to 3.26 Å [1 more O at 3.66 Å]", "K5": "7 O (6 at 2.61 to 2.79 and 1 at 3.48 Å) [1 more O at 3.93 Å]", "Mg": "5 O at 1.99 to 2.13 Å", "W1, W2 and W3": "4 O at 1.76 to 1.80 Å [WO₄ tetrahedron, angles 102 to 117°]", "O1, O3, O4 and O9": "1 W at 1.77 to 1.78 Å and 3 K at 2.72 to 3.02 Å", "O2 and O6": "1 W at 1.80 Å, 1 Mg at 1.99 to 2.01 Å and 1 K at 2.73 to 2.87 Å", "O5 and O11": "1 W at 1.77 Å and 3 K (2 at 2.61 to 2.86 and 1 at 3.04 to 3.26 Å)", "O7": "1 W at 1.76 Å and 4 K (2 at 2.61 to 2.74 and 2 at 3.37 to 3.48 Å)", "O8": "1 W at 1.80 Å and 1 Mg at 2.13 Å", "O10 and O12": "1 W at 1.80 Å, 1 Mg at 1.99 to 2.03 Å and 2 K at 2.79 to 3.05 Å"}, "shortest_distances_of_other_pairs_Å": {"Mg–W": 3.33, "K–Mg": 3.58, "K–W": 3.66, "K–K": 3.67, "Mg–Mg": 3.91}, "lowest_mixture_of_other_formulas": [{"formula": "K2WO4", "space_group": "C2/m", "share_of_atoms": 0.7, "formation_energy_eV_per_atom": -2.372, "structure_is_from": "the Materials Project"}, {"formula": "MgWO4", "space_group": "P2/c", "share_of_atoms": 0.3, "formation_energy_eV_per_atom": -2.655, "structure_is_from": "the Materials Project"}], "energy_above_that_mixture_meV_per_atom": 4}, "measured": ["Measured at an unlisted temperature: a = 7.726 Å, b = 9.912 Å, c = 10.040 Å, α = 93.25°, β = 106.62° and γ = 105.78° (Han et al., Dalton Transactions, 2015; COD 7034013). The relaxed volume is 0.3% larger. In the measured cell, the relaxed fractional coordinates put every atom within 0.09 Å of its measured place.", "Measured: volume 17.53 Å³/atom (293 K, diffraction)."], "notes_on_the_results": {"notes": ["Through its 5 O, Mg shares corners with 5 W. Through their 4 O, W1 and W2 each share corners with 2 Mg. Through its 4 O, W3 shares a corner with 1 Mg. That count leaves out K.", "The relaxed crystal is itself among the listed phases, one from the Materials Project, and the Materials Project or the COD lists a sample in its space group.", "No moments survive from a start with parallel spins.", "The band gap is indirect, from the zone-boundary point k = (0, 0.5, 0) to Γ. The least direct gap lies at Γ. Here k is in the reciprocal axes of the conventional cell."]}, "run_times": {"relaxation_and_ground_state": ["The learned potential PET-MAD, first guess at the structure, which DFT may not use (40 atoms): 29 s on 4 vCPUs (AMD EPYC).", "r²SCAN single point, 3 runs (40 atoms): from 10 s (12 k-points) to 24 s (60 k-points) on 16 vCPUs (AMD EPYC), summing to 55 s.", "r²SCAN relaxation (40 atoms, 18 k-points, 6 steps): 30 s on 16 vCPUs (Intel Xeon).", "r²SCAN single point with band energies, 2 runs (40 atoms, 18 k-points): 20 s (bands at 30 k-points) and 25 s (bands at 95 k-points) on 16 vCPUs (AMD EPYC).", "r²SCAN+SOC single point with band energies (40 atoms, 12 k-points, bands at 12 k-points): 51 s on 16 vCPUs (AMD EPYC).", "Together these used 50 vCPU-minutes."]}}